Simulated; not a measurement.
{"material": "AgMg(110) on Pd₂Si(0001) (Fe₂P structure)", "family": "metal films on silicides and a germanide", "design": {"metal": "AgMg(110)", "substrate": "Pd2Si(0001)"}, "interface": "AgMg(110) on Pd₂Si(0001) (Fe₂P structure)", "metal_structure": "caesium chloride", "model": "A clean film on a clean face, at 0 K. It is strained to a common cell with at least six of its atoms to a layer, and never to a smaller one or a multiple of that, even where the two lattices match, so it usually meets the face at many different sites. The work of adhesion is the work to part them, or twice the metal's surface energy if that is less. The contact angle follows from it by the Young–Dupré equation.", "method": "r²SCAN+rVV10 with PAW at 450 eV, in the DFT code. The learned potential PET-MAD searched for the face's reconstruction and the film's placing, and DFT relaxed the lowest that it found, with the ceramic's lower half held and the film's outer layers rigid. There is no dipole correction. Each material's crystal and surface energy, and an insulator's band edges, were calculated once beforehand, and aren't among this design's timed runs.", "check_against_measurements": {"summary": "No measurement of wetting was found for these crystals, so the values are unchecked. On insulating oxides and halides, the same method's changes were 0.73 J/m² off, against 0.84 for predicting none.", "properties": {}}, "known_limit": "The work to part is the strained film's, while the metal's surface energy is the unstrained one. The contact angle, the cap on the work of adhesion and any interface energy therefore mix the two, and may be biased where the strain changes the film's area by over 5%, as it does in this cell. The size of that bias wasn't calculated.", "warnings": ["The film is perfectly ordered, and none of its elements is let gather at a face. Its contact angle is only formal."], "work_of_adhesion_J_per_m2": 2.18, "work_to_part_J_per_m2": 2.28, "work_to_part_before_sides_relax_J_per_m2": 2.51, "work_to_part_by_PET_MAD_J_per_m2": 2.11, "given_back_as_sides_relax_J_per_m2": {"film": 0.11, "ceramic": 0.12}, "contact_angle_degrees": 0, "metal_surface_energy_J_per_m2": 1.09, "ceramic_surface_energy_mean_of_both_faces_J_per_m2": 1.91, "first_layer_above_highest_ceramic_atom_angstrom": 2.18, "first_layer_to_nearest_ceramic_atom": {"Ag–Pd": {"least_angstrom": 2.68, "mean_angstrom": 2.79, "film_atoms": 10, "film_atoms_near_the_least": 9, "near_means_within_angstrom": 0.35}, "Ag–Si": {"least_angstrom": 2.57, "mean_angstrom": 3.41, "film_atoms": 10, "film_atoms_near_the_least": 3, "near_means_within_angstrom": 0.35}, "Mg–Pd": {"least_angstrom": 2.56, "mean_angstrom": 2.7, "film_atoms": 10, "film_atoms_near_the_least": 10, "near_means_within_angstrom": 0.35}, "Mg–Si": {"least_angstrom": 2.66, "mean_angstrom": 2.99, "film_atoms": 10, "film_atoms_near_the_least": 5, "near_means_within_angstrom": 0.35}}, "in_the_top_angstrom_of_a_cell_of_the_bare_face": "1 Si and 3 Pd", "area_angstrom2": 144.6, "film_principal_strains": [-0.0175, -0.0373], "angle_as_laid_between_film_shortest_in_plane_bond_and_face_shortest_repeat_degrees": 5.8, "k_mesh": [4, 1, 1], "crystals": ["Pd₂Si is indexed in P-62m, with a = 6.460 Å, c = 3.479 Å, as DFT relaxed it. It started from the Crystallography Open Database's entry 9017376, which PET-MAD relaxed first.", "AgMg is indexed in Pm-3m, with a = 3.288 Å, as DFT relaxed it. It started from the Crystallography Open Database's entry 1509456, which PET-MAD relaxed first."], "structure_relaxed_by_PET_MAD": {"cell_angstrom": [[-3.23, 5.595, 0.0], [-19.381, -11.189, 0.0], [0.0, 0.0, 29.134]], "elements": ["Pd", "Pd", "Pd", "Pd", "Pd", "Pd", "Pd", "Pd", "Pd", "Pd", "Pd", "Pd", "Si", "Si", "Si", "Si", "Si", "Si", "Si", "Si", "Pd", "Pd", "Pd", "Pd", "Pd", "Pd", "Pd", "Pd", "Pd", "Pd", "Pd", "Pd", "Si", "Si", "Si", "Si", "Pd", "Pd", "Pd", "Pd", "Pd", "Pd", "Pd", "Pd", "Pd", "Pd", "Pd", "Pd", "Si", "Si", "Si", "Si", "Si", "Si", "Si", "Si", "Pd", "Pd", "Pd", "Pd", "Pd", "Pd", "Pd", "Pd", "Pd", "Pd", "Pd", "Pd", "Si", "Si", "Si", "Si", "Pd", "Pd", "Pd", "Pd", "Pd", "Pd", "Pd", "Pd", "Pd", "Pd", "Pd", "Pd", "Si", "Si", "Si", "Si", "Si", "Si", "Si", "Si", "Pd", "Pd", "Pd", "Pd", "Pd", "Pd", "Pd", "Pd", "Pd", "Pd", "Pd", "Pd", "Si", "Si", "Si", "Si", "Mg", "Mg", "Mg", "Mg", "Mg", "Mg", "Mg", "Mg", "Mg", "Mg", "Ag", "Ag", "Ag", "Ag", "Ag", "Ag", "Ag", "Ag", "Ag", "Ag", "Mg", "Mg", "Mg", "Mg", "Mg", "Mg", "Mg", "Mg", "Mg", "Mg", "Ag", "Ag", "Ag", "Ag", "Ag", "Ag", "Ag", "Ag", "Ag", "Ag", "Mg", "Mg", "Mg", "Mg", "Mg", "Mg", "Mg", "Mg", "Mg", "Mg", "Ag", "Ag", "Ag", "Ag", "Ag", "Ag", "Ag", "Ag", "Ag", "Ag", "Mg", "Mg", "Mg", "Mg", "Mg", "Mg", "Mg", "Mg", "Mg", "Mg", "Ag", "Ag", "Ag", "Ag", "Ag", "Ag", "Ag", "Ag", "Ag", "Ag"], "positions_angstrom": [[-11.467, -5.594, 5.5], [-17.927, -5.594, 5.5], [-1.777, 0.001, 5.5], [-8.237, 0.001, 5.5], [-15.264, -4.058, 5.502], [-18.494, -9.653, 5.502], [-5.573, 1.537, 5.502], [-8.803, -4.058, 5.502], [-12.034, -1.539, 5.5], [-15.264, -7.134, 5.5], [-2.344, 4.056, 5.5], [-5.574, -1.539, 5.5], [-16.151, -1.866, 5.772], [-19.381, -7.461, 5.772], [-6.461, 3.729, 5.772], [-9.691, -1.866, 5.772], [-12.923, -3.73, 5.774], [-16.153, -9.325, 5.774], [-3.232, 1.864, 5.774], [-6.462, -3.73, 5.774], [-13.637, -5.597, 7.216], [-20.097, -5.597, 7.216], [-3.946, -0.002, 7.216], [-10.407, -0.002, 7.216], [-14.179, -2.178, 7.216], [-17.409, -7.772, 7.216], [-4.488, 3.417, 7.216], [-7.719, -2.178, 7.216], [-10.95, -3.418, 7.217], [-17.41, -3.418, 7.217], [-1.259, 2.177, 7.217], [-7.719, 2.177, 7.217], [-12.922, -0.001, 7.144], [-16.152, -5.596, 7.144], [-3.231, 5.594, 7.144], [-6.461, -0.001, 7.144], [-11.4, -5.595, 8.963], [-17.86, -5.595, 8.963], [-1.71, -0.0, 8.963], [-8.17, 0.0, 8.963], [-15.296, -4.114, 8.963], [-18.526, -9.709, 8.963], [-5.605, 1.481, 8.963], [-8.835, -4.114, 8.963], [-12.066, -1.481, 8.963], [-15.296, -7.076, 8.963], [-2.375, 4.114, 8.963], [-5.605, -1.481, 8.963], [-12.92, -7.46, 8.963], [-19.381, -7.46, 8.963], [-3.23, -1.865, 8.963], [-9.69, -1.865, 8.963], [-12.92, -3.73, 8.963], [-16.151, -9.325, 8.963], [-3.23, 1.865, 8.963], [-6.46, -3.73, 8.963], [-13.582, -5.628, 10.677], [-20.052, -5.5, 10.719], [-3.931, 0.071, 10.729], [-10.419, -0.079, 10.706], [-14.293, -2.164, 10.735], [-17.404, -7.833, 10.676], [-4.422, 3.357, 10.701], [-7.664, -2.213, 10.719], [-10.933, -3.361, 10.674], [-17.358, -3.469, 10.782], [-1.346, 2.142, 10.699], [-7.786, 2.261, 10.667], [-9.735, -5.636, 10.742], [-16.135, -5.598, 10.748], [0.0, -0.007, 10.752], [-6.411, 0.03, 10.722], [-11.45, -5.47, 12.493], [-17.879, -5.732, 12.551], [-1.772, -0.129, 12.487], [-8.176, 0.054, 12.323], [-15.143, -4.16, 12.582], [-18.6, -9.628, 12.466], [-5.738, 1.634, 12.476], [-8.799, -4.129, 12.4], [-12.125, -1.603, 12.51], [-15.265, -7.123, 12.378], [-21.612, -7.078, 12.475], [-5.568, -1.429, 12.543], [-16.107, -1.911, 12.466], [-19.326, -7.49, 13.341], [-6.524, 3.754, 13.24], [-9.715, -1.863, 12.414], [-12.913, -3.791, 13.456], [-16.128, -9.379, 12.433], [-3.236, 1.873, 12.415], [-6.466, -3.678, 12.46], [-13.61, -6.023, 14.316], [-20.178, -5.362, 14.212], [-4.065, 0.34, 14.216], [-10.332, -0.043, 14.124], [-14.318, -1.96, 14.233], [-17.069, -8.01, 14.291], [-4.274, 3.281, 14.23], [-7.879, -2.0, 14.137], [-10.671, -3.357, 14.246], [-17.36, -3.508, 14.228], [-1.405, 1.981, 14.215], [-8.065, 2.037, 14.292], [-12.752, 0.008, 14.251], [-16.092, -5.712, 14.233], [-3.268, 5.482, 14.245], [-6.553, 0.09, 14.258], [-29.716, -8.962, 16.192], [-25.817, -6.747, 16.146], [-22.001, -4.059, 16.234], [-18.304, -1.905, 16.257], [-33.906, -10.931, 16.224], [-28.093, -11.552, 16.238], [-24.386, -9.412, 16.347], [-20.539, -7.132, 16.158], [-16.648, -4.681, 16.622], [-32.031, -13.766, 16.204], [-30.988, -11.288, 16.684], [-27.069, -9.039, 16.964], [-23.184, -6.726, 16.728], [-19.323, -4.463, 16.649], [-15.569, -2.235, 16.651], [-32.469, -8.428, 16.752], [-28.577, -6.433, 16.583], [-24.908, -4.09, 16.717], [-21.035, -1.562, 16.811], [-17.168, 0.607, 16.842], [-31.78, -9.869, 18.998], [-27.895, -7.616, 19.067], [-23.99, -5.358, 19.008], [-20.204, -3.119, 18.984], [-16.245, -0.844, 19.009], [-30.142, -12.642, 18.994], [-26.229, -10.49, 19.023], [-22.413, -8.182, 18.989], [-18.555, -5.845, 19.038], [-14.71, -3.621, 19.028], [-29.022, -10.156, 18.812], [-25.138, -7.896, 18.801], [-21.28, -5.657, 18.667], [-17.478, -3.279, 18.842], [-32.893, -12.356, 18.659], [-30.612, -7.38, 18.714], [-26.723, -5.149, 18.757], [-22.921, -2.795, 18.747], [-19.019, -0.606, 18.883], [-34.545, -9.521, 18.765], [-29.834, -8.716, 21.309], [-25.958, -6.478, 21.309], [-22.082, -4.24, 21.309], [-18.206, -2.002, 21.309], [-33.711, -10.954, 21.309], [-28.22, -11.513, 21.309], [-24.343, -9.275, 21.309], [-20.467, -7.037, 21.309], [-16.591, -4.8, 21.309], [-32.096, -13.751, 21.309], [-30.965, -11.234, 21.309], [-27.089, -8.996, 21.309], [-23.213, -6.758, 21.309], [-19.337, -4.52, 21.309], [-15.46, -2.282, 21.309], [-32.58, -8.436, 21.309], [-28.704, -6.198, 21.309], [-24.828, -3.96, 21.309], [-20.952, -1.722, 21.309], [-17.076, 0.515, 21.309], [-31.773, -9.835, 23.634], [-27.896, -7.597, 23.634], [-24.02, -5.359, 23.634], [-20.144, -3.121, 23.634], [-16.268, -0.883, 23.634], [-30.158, -12.632, 23.634], [-26.281, -10.394, 23.634], [-22.405, -8.156, 23.634], [-18.529, -5.918, 23.634], [-14.653, -3.681, 23.634], [-29.027, -10.114, 23.634], [-25.151, -7.877, 23.634], [-21.275, -5.639, 23.634], [-17.399, -3.401, 23.634], [-32.903, -12.352, 23.634], [-30.642, -7.317, 23.634], [-26.766, -5.079, 23.634], [-22.89, -2.841, 23.634], [-19.014, -0.604, 23.634], [-34.518, -9.555, 23.634]]}, "structure_relaxed_by_DFT": {"cell_angstrom": [[-3.23, 5.595, 0.0], [-19.381, -11.189, 0.0], [0.0, 0.0, 29.134]], "elements": ["Pd", "Pd", "Pd", "Pd", "Pd", "Pd", "Pd", "Pd", "Pd", "Pd", "Pd", "Pd", "Si", "Si", "Si", "Si", "Si", "Si", "Si", "Si", "Pd", "Pd", "Pd", "Pd", "Pd", "Pd", "Pd", "Pd", "Pd", "Pd", "Pd", "Pd", "Si", "Si", "Si", "Si", "Pd", "Pd", "Pd", "Pd", "Pd", "Pd", "Pd", "Pd", "Pd", "Pd", "Pd", "Pd", "Si", "Si", "Si", "Si", "Si", "Si", "Si", "Si", "Pd", "Pd", "Pd", "Pd", "Pd", "Pd", "Pd", "Pd", "Pd", "Pd", "Pd", "Pd", "Si", "Si", "Si", "Si", "Pd", "Pd", "Pd", "Pd", "Pd", "Pd", "Pd", "Pd", "Pd", "Pd", "Pd", "Pd", "Si", "Si", "Si", "Si", "Si", "Si", "Si", "Si", "Pd", "Pd", "Pd", "Pd", "Pd", "Pd", "Pd", "Pd", "Pd", "Pd", "Pd", "Pd", "Si", "Si", "Si", "Si", "Mg", "Mg", "Mg", "Mg", "Mg", "Mg", "Mg", "Mg", "Mg", "Mg", "Ag", "Ag", "Ag", "Ag", "Ag", "Ag", "Ag", "Ag", "Ag", "Ag", "Mg", "Mg", "Mg", "Mg", "Mg", "Mg", "Mg", "Mg", "Mg", "Mg", "Ag", "Ag", "Ag", "Ag", "Ag", "Ag", "Ag", "Ag", "Ag", "Ag", "Mg", "Mg", "Mg", "Mg", "Mg", "Mg", "Mg", "Mg", "Mg", "Mg", "Ag", "Ag", "Ag", "Ag", "Ag", "Ag", "Ag", "Ag", "Ag", "Ag", "Mg", "Mg", "Mg", "Mg", "Mg", "Mg", "Mg", "Mg", "Mg", "Mg", "Ag", "Ag", "Ag", "Ag", "Ag", "Ag", "Ag", "Ag", "Ag", "Ag"], "positions_angstrom": [[-11.467, -5.594, 5.5], [-17.927, -5.594, 5.5], [-1.777, 0.001, 5.5], [-8.237, 0.001, 5.5], [-15.264, -4.058, 5.502], [-18.494, -9.653, 5.502], [-5.573, 1.537, 5.502], [-8.803, -4.058, 5.502], [-12.034, -1.539, 5.5], [-15.264, -7.134, 5.5], [-2.344, 4.056, 5.5], [-5.574, -1.539, 5.5], [-16.151, -1.866, 5.772], [-19.381, -7.461, 5.772], [-6.461, 3.729, 5.772], [-9.691, -1.866, 5.772], [-12.923, -3.73, 5.774], [-16.153, -9.325, 5.774], [-3.232, 1.864, 5.774], [-6.462, -3.73, 5.774], [-13.637, -5.597, 7.216], [-20.097, -5.597, 7.216], [-3.946, -0.002, 7.216], [-10.407, -0.002, 7.216], [-14.179, -2.178, 7.216], [-17.409, -7.772, 7.216], [-4.488, 3.417, 7.216], [-7.719, -2.178, 7.216], [-10.95, -3.418, 7.217], [-17.41, -3.418, 7.217], [-1.259, 2.177, 7.217], [-7.719, 2.177, 7.217], [-12.922, -0.001, 7.144], [-16.152, -5.596, 7.144], [-3.231, 5.594, 7.144], [-6.461, -0.001, 7.144], [-11.4, -5.595, 8.963], [-17.86, -5.595, 8.963], [-1.71, 0.0, 8.963], [-8.17, 0.0, 8.963], [-15.296, -4.114, 8.963], [-18.526, -9.709, 8.963], [-5.605, 1.481, 8.963], [-8.835, -4.114, 8.963], [-12.066, -1.481, 8.963], [-15.296, -7.076, 8.963], [-2.375, 4.114, 8.963], [-5.605, -1.481, 8.963], [-12.92, -7.46, 8.963], [-19.381, -7.46, 8.963], [-3.23, -1.865, 8.963], [-9.69, -1.865, 8.963], [-12.92, -3.73, 8.963], [-16.151, -9.325, 8.963], [-3.23, 1.865, 8.963], [-6.46, -3.73, 8.963], [-13.596, -5.641, 10.65], [-20.045, -5.481, 10.698], [-3.936, 0.062, 10.711], [-10.413, -0.086, 10.678], [-14.307, -2.153, 10.708], [-17.402, -7.82, 10.654], [-4.406, 3.346, 10.676], [-7.678, -2.216, 10.686], [-10.894, -3.344, 10.659], [-17.372, -3.45, 10.736], [-1.365, 2.144, 10.675], [-7.795, 2.255, 10.648], [-9.718, -5.62, 10.719], [-16.137, -5.596, 10.72], [0.006, -0.004, 10.712], [-6.431, 0.018, 10.688], [-11.454, -5.472, 12.412], [-17.861, -5.696, 12.498], [-1.752, -0.102, 12.419], [-8.185, 0.054, 12.292], [-15.175, -4.157, 12.518], [-18.599, -9.634, 12.391], [-5.734, 1.609, 12.395], [-8.775, -4.121, 12.388], [-12.119, -1.59, 12.441], [-15.269, -7.122, 12.353], [-21.64, -7.065, 12.411], [-5.617, -1.428, 12.495], [-16.126, -1.906, 12.394], [-19.345, -7.473, 13.078], [-6.529, 3.775, 12.941], [-9.7, -1.864, 12.357], [-12.926, -3.773, 13.268], [-16.124, -9.359, 12.379], [-3.242, 1.876, 12.355], [-6.458, -3.69, 12.432], [-13.615, -5.986, 14.234], [-20.194, -5.389, 14.122], [-4.069, 0.323, 14.12], [-10.337, -0.048, 14.093], [-14.302, -1.957, 14.141], [-17.117, -7.983, 14.209], [-4.33, 3.308, 14.148], [-7.94, -1.936, 14.139], [-10.723, -3.395, 14.164], [-17.353, -3.503, 14.201], [-1.361, 2.022, 14.131], [-7.957, 2.07, 14.217], [-12.756, 0.013, 14.191], [-16.096, -5.706, 14.201], [-3.282, 5.494, 14.188], [-6.564, 0.099, 14.205], [-29.686, -8.999, 16.065], [-25.786, -6.795, 15.972], [-22.002, -4.063, 16.177], [-18.326, -1.873, 16.186], [-33.9, -10.928, 16.169], [-28.064, -11.523, 16.206], [-24.399, -9.434, 16.24], [-20.55, -7.14, 16.058], [-16.65, -4.674, 16.584], [-32.022, -13.761, 16.104], [-30.988, -11.281, 16.631], [-27.066, -9.017, 16.904], [-23.189, -6.739, 16.658], [-19.313, -4.438, 16.526], [-15.596, -2.226, 16.531], [-32.427, -8.41, 16.621], [-28.532, -6.485, 16.483], [-24.92, -4.117, 16.599], [-21.054, -1.543, 16.736], [-17.176, 0.625, 16.766], [-31.781, -9.861, 18.914], [-27.901, -7.62, 19.004], [-23.973, -5.347, 18.927], [-20.229, -3.13, 18.882], [-16.228, -0.827, 18.91], [-30.122, -12.649, 18.906], [-26.198, -10.507, 18.921], [-22.428, -8.216, 18.899], [-18.56, -5.822, 18.953], [-14.717, -3.601, 18.939], [-29.005, -10.16, 18.722], [-25.141, -7.888, 18.706], [-21.277, -5.686, 18.542], [-17.495, -3.244, 18.756], [-32.878, -12.352, 18.55], [-30.594, -7.402, 18.563], [-26.69, -5.208, 18.548], [-22.937, -2.77, 18.634], [-19.013, -0.617, 18.809], [-34.546, -9.504, 18.648], [-29.834, -8.715, 21.233], [-25.958, -6.477, 21.233], [-22.082, -4.239, 21.233], [-18.206, -2.001, 21.233], [-33.71, -10.953, 21.233], [-28.219, -11.512, 21.233], [-24.343, -9.274, 21.233], [-20.467, -7.037, 21.233], [-16.591, -4.799, 21.233], [-32.095, -13.75, 21.233], [-30.965, -11.233, 21.233], [-27.089, -8.995, 21.233], [-23.212, -6.757, 21.233], [-19.336, -4.519, 21.233], [-15.46, -2.281, 21.233], [-32.58, -8.435, 21.233], [-28.704, -6.198, 21.233], [-24.828, -3.96, 21.233], [-20.951, -1.722, 21.233], [-17.075, 0.516, 21.233], [-31.772, -9.834, 23.558], [-27.896, -7.596, 23.558], [-24.02, -5.358, 23.558], [-20.144, -3.12, 23.558], [-16.268, -0.882, 23.558], [-30.157, -12.631, 23.558], [-26.281, -10.394, 23.558], [-22.405, -8.156, 23.558], [-18.529, -5.918, 23.558], [-14.653, -3.68, 23.558], [-29.027, -10.114, 23.558], [-25.15, -7.876, 23.558], [-21.274, -5.638, 23.558], [-17.398, -3.4, 23.558], [-32.903, -12.352, 23.558], [-30.642, -7.316, 23.558], [-26.766, -5.078, 23.558], [-22.889, -2.841, 23.558], [-19.013, -0.603, 23.558], [-34.518, -9.554, 23.558]]}, "work_of_adhesion_is_capped": "The calculated work to part is larger than the metal's own work of cohesion, so the work of adhesion is the latter. The work to part is the interface's, and a margin of under about 0.1 J/m² doesn't settle which would break first.", "run_times": ["search of a film's placings with PET-MAD (188 atoms): 103 s on 16 vCPUs (Intel Xeon).", "r²SCAN+rVV10 relaxation of a slab, 5 runs (80 to 188 atoms): 92 to 752 s each on 16 vCPUs (AMD EPYC, Intel Xeon)."]}